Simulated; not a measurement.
{"film": "amorphous sp²-bonded BN", "guest": "Ni", "charge": "+1", "method": "Plane-wave PAW DFT in our DFT code, at Γ, in fixed periodic cells with one added atom of the guest. Many starts were proposed by a learned potential, and r²SCAN found every structure here, with a cutoff of 330 eV, coarse grids and a held total spin. Energies are single points at those structures, with a free spin and the program's search for lower electronic states, in r²SCAN, r²SCAN+rVV10 and PBEsol at 570 eV, and in HSE06 and DD-PBE0 at 510 eV. (The cutoffs are smooth, and the program's warnings quote their upper ends, 10% higher.) Another method may prefer another site, spin or path than r²SCAN's. DD-PBE0 is PBE0 with 1/ε∞ of exact exchange, here 0.27. A full shell with a wide gap was tested for a magnetic state only in r²SCAN. There is no spin–orbit coupling, and no thermal or zero-point term. A cell's highest filled and lowest empty Kohn–Sham levels are given where they lie at the guest, shifted for its images, which can put them outside the gap.", "cells": "The film is modelled by 5 periodic cells, with no surface, which were chosen from 12 for a low energy and a wide gap. Each was built from chosen groups, with no dangling bond, by Wooten, Winer and Weaire's bond switching on our own rough springs, at a chosen 2.1 g/cm³, so its chemistry is assumed, and a deposited film has more defects. The learned potential PET-MAD-S 1.6 then relaxed each, with or without a brief anneal, and kept whichever of 20 or more local disturbances lowered it, and r²SCAN+rVV10 relaxed it to zero stress. This record uses 3 of them.", "check_against_measurements": "This film and charge haven't been checked. In the method's main check, which it missed, singly charged ions' barriers in SiO₂ and As₂Se₃ were about a quarter too low. Six looser comparisons were from 56% too low to 31% too high, and four disputed or doubtful measurements were missed by factors of 2 to 9.", "known_errors": "Cells' barriers scatter by a median 21% of their mean. A missed chain leaves a barrier too high, and a missed site too low. Searched twice as hard from another seed, 11 barriers under 2.8 eV moved by a mean of 7% (37% at worst). Higher ones are usually too high: 11 moved by a mean of 12% (39% at worst), mostly downwards. The RPA, at r²SCAN's structures, differed from 113 full shells' barriers by a mean of 4%, and VASP's r²SCAN from 14 barriers by 1%. In cells four times as large, 9 barriers at charge +1 moved by a mean of 1.4%, and 3 other saddles weren't found again. Real films have rarer and deeper traps, and other defects, than a few small cells do.", "film_alone": {"atoms_in_a_cell": {"B": 66, "N": 66}, "density_g_per_cm3": 2.14, "r²SCAN_permittivity_at_Γ_as_a_median_of_three_cells": {"static": 5.74, "optical": 3.69}, "gap_at_Γ_eV": {"r²SCAN": 2.53, "r²SCAN+rVV10": 2.5, "PBEsol": 1.99, "HSE06": 3.39, "DD-PBE0": 4.33}, "flaws_summed_over_these_cells": {"B with 4 bonds": 2}}, "definitions": "A cell's barrier is the highest top on the lowest chain of hops found that takes the guest from its lowest site to a site at least 10 Å away, and counts from the lowest site. The search, in r²SCAN, pulled the guest from the low sites in many directions, ran elastic bands between some of them, converged the saddles that mattered, and relaxed to both sides of each. The other methods were run only at the first site and r²SCAN's one or two highest tops, so they can miss their own highest. It's that atom's own barrier, with no field and no other defect. The charge is the whole cell's, and the barrier has no correction for its images. The film's strain energy is that of its atoms as they stand, with the guest taken away, over the untouched film. Its lasting change compares the last site with the first, each emptied and relaxed. Two of the film's atoms count as bonded up to 0.33 Å over their covalent radii's sum, unless both are Si, Ge, B or P and they share two or more N, O or C neighbours. A bond is listed as broken or made only if their distance also changes by over 0.5 Å, and a metal's contacts with metals, Si or Ge aren't listed.", "this_charge's_mean_energy_over_the_stablest_at_mid-gap_eV": {"r²SCAN": 0.24, "HSE06": 0.0}, "methods_spread_percent_of_r²SCAN's": 9, "methods_agree_on_the_cells'_order": false, "rates": {"about": "log₁₀ of the rate a second of such a move, from each method's mean barrier, with an assumed prefactor of 10¹³ a second, no field, and the film and the charge unchanged. An error of 0.2 eV is 1.5 powers of ten at 400 °C.", "100 °C": {"r²SCAN": -16.6, "r²SCAN+rVV10": -16.4, "PBEsol": -14.0, "HSE06": -14.6, "DD-PBE0": -14.6, "r²SCAN's_slowest_and_fastest_cells": [-19.0, -14.0]}, "400 °C": {"r²SCAN": -3.4, "r²SCAN+rVV10": -3.3, "PBEsol": -2.0, "HSE06": -2.3, "DD-PBE0": -2.3, "r²SCAN's_slowest_and_fastest_cells": [-4.7, -2.0]}}, "by_cell": {"cell 1": {"search": "4 paths that a learned potential proposed, 125 pulls (11 of them drawing together atoms of the film that had lost a bond) and 7 bands met 93 sites and 21 converged saddles, in 10,320 force calls, of which the last 4,431 gained little or nothing.", "r²SCAN": {"lowest_site": {"film's_bonds_changed": {"broken": {"B–N": 4}, "made": {"B–N": 3}}, "neighbours_Å": "N 1.86, N 1.92, B 2.36, B 2.62", "guest's_Bader_charge_e": 0.69, "cell's_moment_μB": 1.0, "guest's_Hirshfeld_moment_μB": 0.96, "highest_filled_level": {"over_the_film's_valence_edge_eV": -0.45, "share_on_the_guest": 0.49}, "lowest_empty_level": {"over_the_film's_valence_edge_eV": 1.14, "share_on_the_guest": 0.78}, "film's_strain_energy_eV": 1.02, "atoms_within_3.6_Å_of_the_guest_xyz": "N 0.82 -1.56 -0.61; N -1.08 1.54 -0.37; B 1.90 1.19 -0.72; B -0.17 1.79 -1.60; B -0.63 -0.76 2.43; B -0.09 -2.54 -1.08; B 2.11 -1.34 -1.19; N -1.00 0.59 2.52; N -1.17 -1.95 1.72; N -1.51 -2.33 -0.72; N 2.46 0.02 -1.51; N 1.15 2.35 -1.34; B -2.08 -2.07 0.56; B -0.56 1.99 2.33; N 2.69 1.52 0.49; N -1.30 -0.96 -2.73; B -2.18 -1.62 -1.75; B 0.21 -2.45 2.11; B -2.58 1.88 -0.56; N 0.69 2.58 1.88; B -1.16 3.08 -0.24; N 0.54 -1.35 3.00; N -0.72 1.53 -2.90; B -1.70 0.44 -2.90; B 2.12 2.03 1.70"}, "highest_top": {"distance_from_the_lowest_site_Å": 5.9, "film's_bonds_changed_since_then": {"made": {"B–N": 2}}, "neighbours_Å": "N 2.08, N 2.08, B 2.27, B 2.29, B 2.35", "guest's_Bader_charge_e": 0.7, "cell's_moment_μB": 1.0, "guest's_Hirshfeld_moment_μB": 0.94, "lowest_empty_level": {"over_the_film's_valence_edge_eV": 0.7, "share_on_the_guest": 0.84}, "film's_strain_energy_eV": -0.03, "atoms_within_3.6_Å_of_the_guest_xyz": "N 1.37 -1.15 1.06; N -0.36 2.03 -0.29; B 1.77 0.30 1.39; B 1.44 -1.75 -0.28; B 1.15 1.96 -0.58; N 1.84 -0.96 -1.41; N 2.02 1.45 0.50; B -1.28 2.30 -1.44; B -1.01 2.70 0.94; B 1.36 -1.45 -2.76; B 1.51 -2.24 2.11; N -2.66 -1.50 1.59; N 1.33 -3.15 -0.52; N 1.65 2.39 -1.91; N 2.14 0.44 2.80"}, "hops": [{"top_eV": 1.54, "top_is": "the highest point of a pull or a band, as no saddle converged", "neighbours_at_the_top_Å": "N 1.96, N 1.99, B 2.06, B 2.11, N 2.28, B 2.40, N 2.49", "next_site_eV": 0.73, "neighbours_there_Å": "N 1.99, B 2.00, N 2.02, N 2.04, N 2.10, B 2.19", "guest_moves_Å": 2.9, "film's_largest_move_Å": 1.3, "lesser_sites_passed": 1}, {"top_eV": 1.07, "neighbours_at_the_top_Å": "N 1.96, N 1.96, B 2.12, B 2.29, N 2.31, N 2.43, N 2.47", "next_site_eV": 0.08, "neighbours_there_Å": "N 1.91, N 2.04, N 2.06, B 2.13", "guest_moves_Å": 2.5, "film's_largest_move_Å": 0.2}, {"top_eV": 1.8, "top_is": "the highest point of a pull or a band, as no saddle converged", "neighbours_at_the_top_Å": "B 1.82, N 2.06, N 2.06, B 2.17, N 2.31, B 2.35, N 2.42", "next_site_eV": 0.74, "neighbours_there_Å": "N 1.86, N 1.93, B 2.05, N 2.28, N 2.32", "guest_moves_Å": 3.2, "film's_largest_move_Å": 0.4}, {"top_eV": 2.19, "neighbours_at_the_top_Å": "N 2.08, N 2.08, B 2.27, B 2.29, B 2.35", "next_site_eV": 1.24, "neighbours_there_Å": "N 1.98, B 2.05, N 2.10, N 2.10", "guest_moves_Å": 4.3, "film's_largest_move_Å": 0.6, "lesser_sites_passed": 1}, {"top_eV": 1.73, "neighbours_at_the_top_Å": "N 2.04, N 2.04, B 2.29", "next_site_eV": 1.04, "neighbours_there_Å": "N 1.93, N 1.98, B 2.09", "guest_moves_Å": 3.3, "film's_largest_move_Å": 0.2}, {"top_eV": 1.8, "top_is": "the highest point of a pull or a band, as no saddle converged", "neighbours_at_the_top_Å": "N 2.05, B 2.09, N 2.12, B 2.60", "next_site_eV": 1.69, "neighbours_there_Å": "N 2.06, B 2.06, N 2.13, N 2.27, B 2.33", "guest_moves_Å": 2.4, "film's_largest_move_Å": 0.3}], "film's_bonds_changed_at_the_end": {"made": {"B–N": 2}}, "lasting_change_in_the_film_eV": -0.03}}, "cell 2": {"search": "8 paths that a learned potential proposed, 318 pulls (4 of them drawing together atoms of the film that had lost a bond) and 16 bands met 115 sites and 58 converged saddles, in 18,863 force calls, of which the last 4,124 gained little or nothing. It had gone on from a lower site that was found after it first ended.", "r²SCAN": {"lowest_site": {"film's_bonds_changed": {"broken": {"B–N": 2}, "made": {"B–N": 2}}, "neighbours_Å": "N 1.98, N 2.05, N 2.07, B 2.16", "guest's_Bader_charge_e": 0.68, "cell's_moment_μB": 1.0, "guest's_Hirshfeld_moment_μB": 0.86, "highest_filled_level": {"over_the_film's_valence_edge_eV": 0.42, "share_on_the_guest": 0.9}, "film's_strain_energy_eV": -2.06, "atoms_within_3.6_Å_of_the_guest_xyz": "N 1.39 -0.67 1.23; N 0.53 -0.04 -1.98; N -0.88 -0.42 1.83; B -0.02 1.29 -1.73; B 0.31 -1.28 1.85; N -1.44 1.44 -1.41; B 1.99 -0.11 -1.81; B -2.29 0.25 -1.62; B -0.52 0.76 2.66; B -2.19 -1.02 1.95; B -0.18 -0.97 -2.96; N -0.65 2.18 2.29; N 0.79 2.43 -2.00; B 2.61 -1.26 1.52; N 2.62 -1.35 -1.53; N -0.64 -2.30 -2.45; N 0.36 -2.66 2.28; N -3.43 -0.01 -0.89; N -2.02 -0.54 -2.86; N 2.85 1.07 -1.88"}, "highest_top": {"distance_from_the_lowest_site_Å": 5.2, "film's_bonds_changed_since_then": {"made": {"B–N": 1}}, "neighbours_Å": "N 1.99, B 2.01, N 2.03, B 2.21, N 2.22, B 2.35", "guest's_Bader_charge_e": 0.67, "cell's_moment_μB": 1.0, "guest's_Hirshfeld_moment_μB": 0.88, "lowest_empty_level": {"over_the_film's_valence_edge_eV": 0.68, "share_on_the_guest": 0.77}, "film's_strain_energy_eV": -2.14, "atoms_within_3.6_Å_of_the_guest_xyz": "N 1.30 -0.39 1.45; B -1.59 -0.63 -1.06; N -1.85 0.66 -0.49; B 0.43 2.01 0.81; N -0.50 -0.59 -2.08; B 2.24 0.41 0.52; B -0.41 -2.31 0.11; B -1.27 1.90 -1.03; N 0.00 1.58 2.10; N -1.78 -1.92 -0.43; N 1.88 1.81 0.52; N 0.73 -2.46 -0.80; N -0.40 2.65 -0.18; B 0.31 -1.82 -2.03; B 0.92 0.57 2.54; B 1.05 -1.82 1.91; N -0.18 -2.53 1.51; B -3.05 1.22 0.20; N 3.29 -0.24 -0.17"}, "hops": [{"top_eV": 1.08, "neighbours_at_the_top_Å": "N 1.97, N 1.99, B 2.16", "next_site_eV": 0.65, "neighbours_there_Å": "N 1.93, N 1.96, B 2.20, B 2.61", "guest_moves_Å": 2.3, "film's_largest_move_Å": 1.3, "lesser_sites_passed": 3}, {"top_eV": 2.0, "neighbours_at_the_top_Å": "N 1.99, B 2.01, N 2.03, B 2.21, N 2.22, B 2.35", "next_site_eV": 1.28, "neighbours_there_Å": "N 2.02, N 2.02, N 2.04, B 2.27, B 2.53, N 2.53", "guest_moves_Å": 4.6, "film's_largest_move_Å": 0.1, "lesser_sites_passed": 2}, {"top_eV": 1.68, "neighbours_at_the_top_Å": "N 2.13, N 2.24, B 2.24, N 2.29, N 2.36, B 2.39, N 2.41, B 2.52", "next_site_eV": 1.32, "neighbours_there_Å": "N 1.89, N 1.98, B 2.12, B 2.13, N 2.20, B 2.35", "guest_moves_Å": 2.9, "film's_largest_move_Å": 0.2, "lesser_sites_passed": 1}, {"top_eV": 1.64, "neighbours_at_the_top_Å": "N 1.93, N 2.02, B 2.16, B 2.24, N 2.25", "next_site_eV": 0.75, "neighbours_there_Å": "N 2.03, N 2.08, N 2.29, N 2.50", "guest_moves_Å": 3.2, "film's_largest_move_Å": 0.4, "lesser_sites_passed": 1}, {"top_eV": 1.51, "top_is": "the highest point of a pull or a band, as no saddle converged", "neighbours_at_the_top_Å": "N 1.93, N 2.03, N 2.08, B 2.14", "next_site_eV": 0.28, "neighbours_there_Å": "N 1.89, N 2.04, B 2.12, N 2.16", "guest_moves_Å": 0.8, "film's_largest_move_Å": 0.9}, {"top_eV": 0.57, "neighbours_at_the_top_Å": "N 1.90, B 2.18, B 2.24, N 2.34", "next_site_eV": 0.06, "neighbours_there_Å": "N 1.85, N 1.96, B 2.07, N 2.26", "guest_moves_Å": 1.8, "film's_largest_move_Å": 0.4, "lesser_sites_passed": 1}], "film's_bonds_changed_at_the_end": "none", "lasting_change_in_the_film_eV": 0.0}}, "cell 3": {"search": "6 paths that a learned potential proposed, 347 pulls (9 of them drawing together atoms of the film that had lost a bond) and 11 bands met 192 sites and 66 converged saddles, in 19,713 force calls, of which the last 4,050 gained little or nothing.", "r²SCAN": {"lowest_site": {"film's_bonds_changed": {"broken": {"B–N": 6}, "made": {"B–N": 7}}, "neighbours_Å": "N 2.00, N 2.02, N 2.04, B 2.08, N 2.13, B 2.27", "guest's_Bader_charge_e": 0.77, "cell's_moment_μB": 1.0, "guest's_Hirshfeld_moment_μB": 0.92, "highest_filled_level": {"over_the_film's_valence_edge_eV": -0.56, "share_on_the_guest": 0.57}, "lowest_empty_level": {"over_the_film's_valence_edge_eV": 1.43, "share_on_the_guest": 0.68}, "film's_strain_energy_eV": -3.48, "atoms_within_3.6_Å_of_the_guest_xyz": "N -1.32 -1.37 0.62; N 1.84 0.32 0.77; N 0.32 -0.76 -1.87; B 1.21 -0.79 1.49; N -1.24 1.69 -0.39; B 0.08 2.18 -0.63; N 0.07 -0.40 2.40; B -1.95 0.93 -1.38; B -1.17 -1.03 2.09; B -0.59 -2.59 0.25; B -0.65 -1.70 -2.18; B 1.67 -1.13 -2.05; B -2.71 -1.04 0.12; B 2.94 -0.30 0.03; N 0.72 2.14 -1.90; N -2.99 -0.05 -0.86; B 2.30 1.31 1.74; N 2.83 -0.42 -1.41; N -0.79 -2.92 -1.19; N 2.00 -1.94 1.89; N -1.59 1.19 -2.77; N 0.50 3.36 0.21; B -0.21 1.75 -2.94"}, "highest_top": {"distance_from_the_lowest_site_Å": 8.1, "film's_bonds_changed_since_then": "none", "neighbours_Å": "N 1.97, B 2.02, B 2.07, N 2.09", "guest's_Bader_charge_e": 0.64, "cell's_moment_μB": 1.0, "guest's_Hirshfeld_moment_μB": 0.86, "highest_filled_level": {"over_the_film's_valence_edge_eV": -0.72, "share_on_the_guest": 0.56}, "lowest_empty_level": {"over_the_film's_valence_edge_eV": 0.48, "share_on_the_guest": 0.77}, "film's_strain_energy_eV": -3.59, "atoms_within_3.6_Å_of_the_guest_xyz": "N -0.91 1.69 -0.45; B 1.00 -1.76 0.01; B -1.56 -1.27 0.50; N -0.45 -2.04 -0.14; N 1.60 -1.16 1.21; B 0.43 2.26 -0.72; N -1.32 -0.81 1.85; B -1.52 1.79 0.89; B -1.75 1.30 -1.63; N -1.60 -0.05 -2.21; N 1.81 -1.72 -1.21; B 2.56 -0.48 -1.30; N -2.76 -0.96 -0.27; B 0.87 2.31 1.72; B -2.26 -1.20 -1.66; N 1.36 2.75 0.34; N -0.62 2.46 1.85; B 1.13 1.03 -2.76; B -2.16 0.26 2.33; N -2.73 1.08 1.24; B 1.25 -1.39 2.63; N 0.74 2.30 -2.14; B 3.04 -0.67 1.05; B -1.01 -3.07 -1.11; N 2.42 0.45 -2.41; N 3.47 -0.25 -0.23; B -1.15 -2.04 2.67; B -3.54 0.13 0.40"}, "hops": [{"top_eV": 0.98, "neighbours_at_the_top_Å": "N 1.90, N 1.96, B 2.19, N 2.32, N 2.43", "next_site_eV": 0.79, "neighbours_there_Å": "N 1.97, N 2.04, N 2.06", "guest_moves_Å": 2.4, "film's_largest_move_Å": 0.4}, {"top_eV": 1.56, "next_site_eV": 1.21, "neighbours_there_Å": "N 2.07, N 2.08, N 2.12", "guest_moves_Å": 2.6, "film's_largest_move_Å": 0.3}, {"top_eV": 1.6, "neighbours_at_the_top_Å": "N 2.00, B 2.14, N 2.20, N 2.20, N 2.35, N 2.43, B 2.46, B 2.47", "next_site_eV": 1.04, "neighbours_there_Å": "N 1.96, N 1.98, N 2.13, N 2.15, B 2.31", "guest_moves_Å": 1.6, "film's_largest_move_Å": 0.2, "lesser_sites_passed": 1}, {"neighbours_at_the_top_Å": "N 1.97, B 2.02, B 2.07, N 2.09", "next_site_eV": 1.45, "neighbours_there_Å": "N 2.00, N 2.08, N 2.09, B 2.20, B 2.30", "guest_moves_Å": 3.0, "film's_largest_move_Å": 0.2, "lesser_sites_passed": 1}, {"top_eV": 1.72, "neighbours_at_the_top_Å": "N 1.97, N 1.99, B 2.15, B 2.42, N 2.54", "next_site_eV": 0.68, "neighbours_there_Å": "N 1.98, N 2.00, B 2.08, N 2.21, N 2.23, B 2.34", "guest_moves_Å": 1.4, "film's_largest_move_Å": 1.2}, {"top_eV": 1.05, "neighbours_at_the_top_Å": "N 1.99, N 2.00, N 2.08, B 2.31, B 2.34, N 2.35", "next_site_eV": 0.81, "neighbours_there_Å": "N 1.97, N 2.02, N 2.02, B 2.50", "guest_moves_Å": 1.7, "film's_largest_move_Å": 0.2}], "film's_bonds_changed_at_the_end": {"broken": {"B–N": 1}}, "lasting_change_in_the_film_eV": 0.14}}}, "run_times": ["further relaxations at one charge, in r²SCAN at the searches' cutoff, in our DFT code, 3 runs (133 atoms): 108 to 181 s each on one H100.", "a stretch of the search for hops, in r²SCAN at the searches' cutoff, in our DFT code, 7 runs (133 atoms): 641 to 1,950 s each on one H100.", "searches for saddles and their ends with a learned potential, and not DFT, 6 runs (133 atoms): 208 to 499 s each on one shared H100.", "saddles from proposed paths, in r²SCAN at the searches' cutoff, in our DFT code, 3 runs (133 atoms): 269 to 523 s each on one H100.", "bands that could complete a lower chain, in r²SCAN at the searches' cutoff, in our DFT code, 4 runs (133 atoms): 34 to 78 s each on one H100.", "single points in r²SCAN, with the search for lower states, in our DFT code, 13 runs (132 to 133 atoms): 63 to 665 s each on 8 vCPUs (AMD EPYC 9755, Intel Xeon 6975P-C).", "single points in r²SCAN, then r²SCAN+rVV10, then PBEsol, with the search for lower states, in our DFT code, 6 runs (133 atoms): 145 to 228 s each on 8 vCPUs (AMD EPYC 9755, Intel Xeon 6975P-C).", "single points in HSE06, then DD-PBE0, with the search for lower states, in our DFT code, 6 runs (133 atoms): 23 to 30 s each on one H100.", "relaxations of the film with the guest taken out, in r²SCAN at the searches' cutoff, in our DFT code, 4 runs (132 atoms): 177 to 481 s each on 4 vCPUs (AMD EPYC, AMD EPYC 9755)."]}